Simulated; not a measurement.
{"formula": "Mn6ZnP4", "space_group": "P-6m2", "property": "Bader charges", "method": {"name": "r²SCAN, with Bader's analysis of the density", "program": "our DFT code", "known_error": "In our tests on over 100 crystals, our DFT code's and VASP's mean charges of an element differed by 0.01 e in the median, and by about 0.3 e at most, in perchlorates, where our DFT code's match a calculation with all the electrons."}, "notes": ["Sites are numbered by element in the order of the structure's list, and are given only where an element's atoms differ by 0.05 e or more.", "A Bader charge is not an oxidation state: in a salt it's usually smaller, and in an alloy it also counts how the atoms share the space.", "Our own script averages the atoms' charges, and gives any maximum of the density on a bond between two like atoms of a non-metal or metalloid to those atoms.", "Electrons between the atoms, as in an electride, count as an atom's unless the density has a maximum there.", "The remaining notes are on the crystal's structure and ground state.", "r²SCAN can give a metal moments that are too large, or that the real one lacks, and can choose the wrong order.", "r²SCAN's large moments on Mn made several metals' volumes over 5% too large in our tests."], "caution": "The crystal's structure or ground state is in some doubt; see the notes after the results.", "values": {"mean_charges_e": {"Mn": 0.69, "Zn": 0.56, "P": -1.17}, "charges_of_unlike_sites_e": {"Mn1": 0.74, "Mn2": 0.64, "P1": -1.39, "P2": -1.1}, "mean_basin_volumes_Å3": {"Mn": 10.8, "Zn": 13.0, "P": 17.4}}, "structure": {"cell": {"a": 7.073, "c": 3.405}, "sites": [["Mn", "3j", 0.5395, 0.4605, 0], ["Mn", "3k", 0.1971, 0.8029, 0.5], ["Zn", "1a", 0, 0, 0], ["P", "1c", "1/3", "2/3", 0], ["P", "3k", 0.8223, 0.1777, 0.5]], "relaxed_in": "r²SCAN", "starting_structure": "a calculated one from the Alexandria database"}, "ground_state": {"method": "r²SCAN", "program": "our DFT code", "energy_above_hull_meV_per_atom": 63, "magnetic_order": "antiferromagnetic"}, "notes_on_the_results": {"notes": ["The remaining notes are on the crystal's structure and ground state.", "A non-collinear magnetic order, of which none was calculated, is likely to be lower.", "In its magnetic order, a distortion strains the crystal by up to 0.3% and shifts atoms by up to 0.05 Å, which is averaged out in the structure that is given."]}, "run_times": {"this_property": ["Our DFT code, r²SCAN single point with Bader charges (22 atoms, 300 k-points, spin-polarised): 1.9 min on 16 vCPUs (AMD EPYC)."]}}